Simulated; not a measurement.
{"formula": "Co2HfAl", "space_group": "Fm-3m", "property": "magnetic moments under pressure", "method": {"name": "r²SCAN, from cells of slightly less and more volume with the shape and atoms relaxed, at 0 K", "program": "dft", "known_error": "In our tests of r²SCAN on three strongly magnetic metals, the net moment's fall with pressure was within 12% of the measured one in two of them, but three times too small in YFe₂, and in 29 crystals whose d ln m/d ln V was 1 or more, another meta-GGA found no magnetic order in half, and typically differed by a factor of two in the rest."}, "notes": ["The values leave out spin–orbit coupling.", "The remaining notes are on the crystal's structure and ground state.", "r²SCAN can give a metal moments that are too large, or that the real one lacks, and can choose the wrong order."], "caution": "The crystal's structure or ground state is in some doubt; see the notes after the results.", "values": {"log_moment_slope_with_log_volume": 1.83, "hydrostatic_bulk_modulus_GPa": 162}, "structure": {"cell": {"a": 6.029}, "sites": [["Co", "8c", 0.25, 0.25, 0.25], ["Hf", "4a", 0, 0, 0], ["Al", "4b", 0.5, 0.5, 0.5]], "relaxed_in": "r²SCAN", "starting_structure": "a calculated one from the Materials Project"}, "ground_state": {"method": "r²SCAN", "program": "dft", "energy_above_hull_meV_per_atom": 0, "magnetic_order": "antiferromagnetic"}, "notes_on_the_results": {"notes": ["With 2% less and more volume (steps of 0.02 in ln V), and the shape and atoms relaxed, in the same magnetic order, the pressure changes by +3.39 and −3.10 GPa, which is a bulk modulus of 162 GPa.", "The integral of the spin density's size, which is 0.68 μB per atom, changes by −3.66% when squeezed and by +3.66% when stretched, so d ln m/d ln V is 1.83.", "The remaining notes are on the crystal's structure and ground state.", "In its magnetic order, a distortion strains the crystal by up to 2.1%, which is averaged out in the structure that is given."]}, "run_times": {"this_property": ["r²SCAN relaxation in a fixed cell, 5 runs (8 atoms, 768 k-points, spin-polarised, 1 step): 19 to 52 s each on 16 vCPUs (AMD EPYC), summing to 3.7 min."]}}